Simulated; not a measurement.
{"formula": "C15H11ClO2", "space_group": "P-1", "property": "electric field gradients and quadrupole couplings", "method": {"name": "r²SCAN+rVV10", "program": "dft", "known_error": "In our tests on 74 crystals, 83 quadrupole couplings of various elements lay typically 10% from the measured ones, and within 25% four times in five, though small ones can be far off."}, "notes": ["The gradients are for atoms at rest. Vzz is the tensor's principal value of largest size. A coupling is the size of eQVzz/h, for the isotope's tabulated quadrupole moment Q (Stone, IAEA, INDC(NDS)-0833, 2021). A site's number counts its element's sites in the structure's order.", "Our tests had no ²H. Where water or a CH₃, NH₃ or NH₄ group turns, a measured coupling is an average, and can be far smaller.", "The remaining notes are on the crystal's structure and ground state.", "In a crystal of molecules, the gap in r²SCAN+rVV10 was typically 35 to 45% narrower than by G₀W₀ in our tests."], "caution": "Some of these results are doubtful; see the notes after them.", "values": {"sites": {"C1": {"Vzz_1e21_V_per_m2": 2.6, "asymmetry": 0.26}, "C2": {"Vzz_1e21_V_per_m2": -3.79, "asymmetry": 0.52}, "C3": {"Vzz_1e21_V_per_m2": 2.62, "asymmetry": 0.06}, "C4": {"Vzz_1e21_V_per_m2": 3.55, "asymmetry": 0.09}, "C5": {"Vzz_1e21_V_per_m2": 3.27, "asymmetry": 0.11}, "C6": {"Vzz_1e21_V_per_m2": 3.89, "asymmetry": 0.18}, "C7": {"Vzz_1e21_V_per_m2": 3.06, "asymmetry": 0.34}, "C8": {"Vzz_1e21_V_per_m2": 2.55, "asymmetry": 0.34}, "C9": {"Vzz_1e21_V_per_m2": 2.33, "asymmetry": 0.39}, "C10": {"Vzz_1e21_V_per_m2": 2.19, "asymmetry": 0.42}, "C11": {"Vzz_1e21_V_per_m2": 3.53, "asymmetry": 0.1}, "C12": {"Vzz_1e21_V_per_m2": 3.82, "asymmetry": 0.16}, "C13": {"Vzz_1e21_V_per_m2": 2.57, "asymmetry": 0.42}, "C14": {"Vzz_1e21_V_per_m2": 3.11, "asymmetry": 0.11}, "C15": {"Vzz_1e21_V_per_m2": 4.59, "asymmetry": 0.12}, "H1": {"Vzz_1e21_V_per_m2": 2.86, "asymmetry": 0.06, "isotope": "2H", "quadrupole_coupling_size_MHz": 0.197, "highest_NQR_line_MHz": 0.151}, "H2": {"Vzz_1e21_V_per_m2": 2.89, "asymmetry": 0.06, "isotope": "2H", "quadrupole_coupling_size_MHz": 0.2, "highest_NQR_line_MHz": 0.153}, "H3": {"Vzz_1e21_V_per_m2": 2.69, "asymmetry": 0.07, "isotope": "2H", "quadrupole_coupling_size_MHz": 0.186, "highest_NQR_line_MHz": 0.143}, "H4": {"Vzz_1e21_V_per_m2": 2.91, "asymmetry": 0.07, "isotope": "2H", "quadrupole_coupling_size_MHz": 0.201, "highest_NQR_line_MHz": 0.154}, "H5": {"Vzz_1e21_V_per_m2": 2.86, "asymmetry": 0.06, "isotope": "2H", "quadrupole_coupling_size_MHz": 0.197, "highest_NQR_line_MHz": 0.151}, "H6": {"Vzz_1e21_V_per_m2": 2.6, "asymmetry": 0.06, "isotope": "2H", "quadrupole_coupling_size_MHz": 0.179, "highest_NQR_line_MHz": 0.137}, "H7": {"Vzz_1e21_V_per_m2": 2.63, "asymmetry": 0.07, "isotope": "2H", "quadrupole_coupling_size_MHz": 0.182, "highest_NQR_line_MHz": 0.139}, "H8": {"Vzz_1e21_V_per_m2": 2.74, "asymmetry": 0.07, "isotope": "2H", "quadrupole_coupling_size_MHz": 0.189, "highest_NQR_line_MHz": 0.145}, "H9": {"Vzz_1e21_V_per_m2": 2.83, "asymmetry": 0.05, "isotope": "2H", "quadrupole_coupling_size_MHz": 0.196, "highest_NQR_line_MHz": 0.149}, "H10": {"Vzz_1e21_V_per_m2": 2.65, "asymmetry": 0.06, "isotope": "2H", "quadrupole_coupling_size_MHz": 0.183, "highest_NQR_line_MHz": 0.14}, "H11": {"Vzz_1e21_V_per_m2": 2.83, "asymmetry": 0.04, "isotope": "2H", "quadrupole_coupling_size_MHz": 0.195, "highest_NQR_line_MHz": 0.148}, "O1": {"Vzz_1e21_V_per_m2": -18.0, "asymmetry": 0.23, "isotope": "17O", "quadrupole_coupling_size_MHz": 11.1, "highest_NQR_line_MHz": 3.3}, "O2": {"Vzz_1e21_V_per_m2": -19.6, "asymmetry": 0.96, "isotope": "17O", "quadrupole_coupling_size_MHz": 12.2, "highest_NQR_line_MHz": 3.23}, "Cl": {"Vzz_1e21_V_per_m2": 34.2, "asymmetry": 0.16, "Vzz_axis": "towards a neighbouring C", "isotope": "35Cl", "quadrupole_coupling_size_MHz": 67.6, "highest_NQR_line_MHz": 34.0}}}, "structure": {"cell": {"a": 6.072, "b": 7.039, "c": 12.934, "alpha": 89.99, "beta": 94.53, "gamma": 89.76}, "sites": [["C", "2i", -0.0117, 0.3834, 0.3199], ["C", "2i", 0.0737, 0.3442, 0.2258], ["C", "2i", 0.1174, 0.1074, 0.7214], ["C", "2i", 0.1163, 0.3421, 0.4107], ["C", "2i", 0.1828, 0.1392, 0.6221], ["C", "2i", 0.2405, 0.1308, 0.9194], ["C", "2i", 0.2597, 0.1578, 0.806], ["C", "2i", 0.2839, 0.2661, 0.2202], ["C", "2i", 0.3283, 0.2662, 0.4082], ["C", "2i", 0.389, 0.2188, 0.6075], ["C", "2i", 0.4105, 0.2291, 0.312], ["C", "2i", 0.4217, 0.7182, 0.1039], ["C", "2i", 0.4622, 0.2425, 0.7921], ["C", "2i", 0.47, 0.7287, 0.3061], ["C", "2i", 0.4774, 0.2382, 0.5039], ["H", "2i", 0.0411, 0.9578, 0.269], ["H", "2i", 0.0492, 0.3708, 0.4838], ["H", "2i", 0.0881, 0.189, 0.9467], ["H", "2i", 0.0739, 0.0961, 0.5563], ["H", "2i", 0.1754, 0.5561, 0.6778], ["H", "2i", 0.253, -0.0205, 0.9401], ["H", "2i", 0.2712, 0.8055, 0.0906], ["H", "2i", 0.3469, 0.2372, 0.1456], ["H", "2i", 0.3104, 0.6683, 0.3186], ["H", "2i", 0.376, 0.5691, 0.092], ["H", "2i", 0.4246, 0.8296, 0.6899], ["O", "2i", 0.3219, 0.7663, 0.5024], ["O", "2i", 0.4231, 0.2326, 0.9697], ["Cl", "2i", 0.0889, 0.607, 0.8876]], "relaxed_in": "r²SCAN+rVV10", "starting_structure": "a measured one from the Crystallography Open Database"}, "ground_state": {"method": "r²SCAN+rVV10", "program": "dft", "energy_above_hull_meV_per_atom": 230, "magnetic_order": "none"}, "notes_on_the_results": {"notes": ["By Löwdin's projections, Cl's p orbital along the axis of Vzz holds 1.28 electrons, and the two across it 1.93 each on average. These counts move charge from anions to cations, so they compare only between sites with like neighbours, and to about 0.03 electron. In our tests such counts followed large changes of a gradient, but not always those of about 10%.", "Where the asymmetry is near 1, Vzz's sign and axis say little.", "The remaining notes are on the crystal's structure and ground state.", "Its volume ends 8% smaller than in the measured structure from which it began. The calculation leaves out thermal and zero-point expansion."]}, "run_times": {"this_property": ["r²SCAN+rVV10 single point with electric field gradients (58 atoms, 72 k-points): 21 s on 16 vCPUs (AMD EPYC).", "r²SCAN+rVV10 single point (58 atoms, 72 k-points): 34 s on 16 vCPUs (AMD EPYC).", "Together these used 15 vCPU-minutes."]}}